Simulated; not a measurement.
{"formula": "Ca3Y3AgTe8", "space_group": "R-3m", "property": "refractive index and optical absorption", "method": {"name": "r²SCAN+rVV10 by independent particles, moved to HSE06's gap, without excitons, local fields, phonons or spin–orbit coupling", "program": "dft", "known_error": "In our tests on 54 crystals with direct gaps over 1.2 eV, it missed the refractive index measured below the gap by 3% on average, while Abbe numbers were about a quarter too high, and absorption near the edge was often only half the measured."}, "notes": ["The onsets share the error of HSE06's gap. In our tests on 80 compounds of Cu or Ag, HSE06 missed the measured gap by 0.35 eV on average, and was usually too narrow.", "Coordinates of k are in the reciprocal axes of the conventional cell.", "The remaining notes are on the crystal's structure and ground state.", "r²SCAN+rVV10 puts Cu's and Ag's filled d levels too high, so such a compound's gap is typically 0.6 to 1.1 eV too narrow, and can close."], "caution": "Some of these results are doubtful; see the notes after them.", "values": {"refractive_index_at_long_wavelengths": 2.8, "electronic_permittivity": 7.85, "refractive_index_at_589_nm": 3.18, "refractive_index_at_589_nm_by_polarisation": {"across c": 3.23, "along c": 3.08}, "birefringence_at_long_wavelengths": 0.105, "birefringence_at_589_nm": 0.147, "abbe_number": null, "onset_of_direct_absorption_at_1_per_μm_eV": 1.41, "onset_above_band_gap_eV": 0.95, "onset_of_direct_absorption_at_10_per_μm_eV": 2.56, "direct_absorption_at_589_nm_per_μm": 1.8, "efficiency_of_an_ideal_solar_cell_0.5_μm_thick_by_direct_absorption_percent": 6.7}, "structure": {"cell": {"a": 8.76, "c": 21.664}, "sites": [["Ag", "3a", 0, 0, 0], ["Ca", "9d", 0.5, 0, 0.5], ["Y", "9e", 0.5, 0, 0], ["Te", "6c", 0, 0, 0.2517], ["Te", "18h", 0.164, 0.836, 0.5858]], "relaxed_in": "r²SCAN+rVV10", "starting_structure": "a calculated one from the Alexandria database"}, "ground_state": {"method": "r²SCAN+rVV10", "program": "dft", "energy_above_hull_meV_per_atom": 98, "magnetic_order": "none"}, "notes_on_the_results": {"notes": ["Every transition is moved up by 0.42 eV, which makes the least direct gap 0.64 eV, as in HSE06. The band gap in HSE06 is 0.46 eV, and without phonons nothing is absorbed between the two.", "The transition across r²SCAN+rVV10's least direct gap, at the zone-boundary point k = (0, 0.5, 1), is forbidden or nearly so: its Kane energy 2|p|²/m is under 0.01 eV. The first transition at that point whose mean Kane energy is 1 eV or more lies 1.83 eV higher.", "Direct absorption that is under 1 per μm, but can still matter in a thick piece, begins at the least direct gap of 0.64 eV.", "Some polarisation reaches 1 per μm at 1.37 eV, and at 2.22 eV all of them do, a spread of 0.85 eV. By axis, it is first reached at 1.37 eV across c and 2.22 eV along c.", "Up to 8 eV, the mean ε₂, smoothed by 0.1 eV, has peaks of 9.8 at 3.5 eV and 9.6 at 5.5 eV.", "Light of 589 nm lies above the direct gap, so the index there is the real part of a complex one, which we haven't tested and which can change fast with the wavelength. The mean index rises by 0.6997 from 656 to 486 nm, for an Abbe number of 3.1, which doesn't count, since the crystal absorbs at or near those wavelengths.", "Sunlight (AM1.5G) offers 66.8 mA/cm² above the band gap of 0.46 eV, of which a film 500 nm thick on a mirror, with no reflection at its front, absorbs 37.5 by direct transitions. With only the radiative loss of a perfect absorber with that gap, a film's efficiency would be 6.7%. That is as uncertain as the absorption near the edge.", "The shift exceeds the gap that it corrects, so the strength of the absorption near the edge is uncertain. If p, d or f levels of Te form a band edge, spin–orbit coupling mixes them, which can brighten a weak or forbidden transition, though not one that parity forbids, and can shrink the spread between polarisations."]}, "run_times": {"this_property": ["HSE06 single point with band energies, 2 runs (15 atoms, 3×3×3 k-mesh): 37 s (bands at 2 k-points) and 56 s (bands at 5 k-points) on 16 vCPUs (AMD EPYC).", "HSE06 single point (15 atoms, 3×3×3 k-mesh): 26 s on 16 vCPUs (AMD EPYC).", "r²SCAN+rVV10 single point with independent-particle optics (15 atoms, 5×5×5 k-mesh, 219 bands, k·p interpolation between the k-points): 52 s on 16 vCPUs (AMD EPYC).", "r²SCAN+rVV10 single point with independent-particle optics (15 atoms, 5×5×5 k-mesh, 1 k-point for the optics, 50 empty bands): 21 s on 16 vCPUs (AMD EPYC).", "Together these used 51 vCPU-minutes."]}}